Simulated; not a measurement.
{"formula": "Ti7Ga2", "space_group": "P-3m1", "property": "optical response and colour of a metal", "method": {"name": "r²SCAN", "program": "dft", "known_error": "In our tests on 21 metals, its reflectance near 633 nm missed the measured one by 4 percentage points in the median, but by 19 to 28 in copper, TiN and AuAl₂, and in an earlier test by 38 in VN."}, "notes": ["The spectrum is that of independent particles, without local fields or spin–orbit coupling. The free electrons' damping isn't calculated, but taken as 0.1 eV. The transitions between bands are smeared by 0.1 eV, and their lifetimes, which would smooth peaks and dips, are left out.", "A reflectance is a flat surface's at normal incidence, and the colour is that of its mirror reflection in daylight. They and ε are means over polarisations. The film is free-standing and has that mean ε, and the sunlight is AM1.5G. The sphere is far smaller than the wavelength, and a value for a range is a mean over photon energy.", "These are the figures of the magnetic order that is given, and can change much with that order. The plasma energy and colour can be far off if the moments are false.", "The lowest plasmon is taken as the first energy at which ε₁ rises through zero with an ε₂ under 2, or under 5 if that zero is sharp. The strongest peak of energy loss can lie far higher. Over 8 eV ε₁ often grazes zero, so the plasmon can be many eV wide, and another zero could have counted. Its energy hasn't been tested against measurement."], "caution": "The crystal's structure or ground state is in some doubt; see the notes after the results.", "structure": {"cell": {"a": 4.51, "c": 8.432}, "sites": [["Ti", "1a", 0, 0, 0], ["Ti", "2c", 0, 0, 0.3336], ["Ti", "2d", "1/3", "2/3", 0.182], ["Ti", "2d", "1/3", "2/3", 0.5273], ["Ga", "2d", "1/3", "2/3", 0.8519]], "relaxed_in": "r²SCAN", "starting_structure": "a calculated one from the Alexandria database"}, "values": {"unscreened_plasma_energy_of_free_electrons_eV": 2.2, "least_unscreened_plasma_energy_over_polarisations_eV": 2.03, "polarisation_of_plasmon_and_onset": "across c", "lowest_plasmon_eV": 16.75, "interband_onset_eV": null, "reflectance_percent": {"450 nm": 53, "550 nm": 54, "633 nm": 52, "650 nm": 52}, "permittivity_at_633_nm": {"ε1": 5.4, "ε2": 23}, "interband_ε2": {"0.5 eV": 65, "0.75 eV": 49, "1 eV": 35, "1.25 eV": 28, "1.5 eV": 25, "2 eV": 23, "3 eV": 16, "5 eV": 7.3}, "colour_CIELAB": {"L*": 78, "a*": -2, "b*": 1, "C*": 2}, "sunlight_absorbed_by_an_opaque_piece_percent": 44, "daylight_through_a_10_nm_film_percent": 19, "width_of_hyperbolic_range_eV": 0.0, "absorption_of_a_small_sphere_in_water_um2_per_um3": {"400 to 700 nm": 12, "700 to 1350 nm": 4.9}, "mean_interband_ε2_from_800_to_2500_nm": 38}, "ground_state": {"method": "r²SCAN", "program": "dft", "energy_above_hull_meV_per_atom": 46, "magnetic_order": "ferrimagnetic", "kind_of_order_is_decided_in_this_method": false}, "notes_on_the_results": {"notes": ["The free electrons' plasma energy is 2.20 eV (2.3 across c and 2.0 along c). The plasmon is given for light polarised across c, where the crystal conducts best. That polarisation's ε₁ first rises through zero at 0.44 eV, but with an ε₂ of 73 that is too damped to count as a plasmon. The lowest zero that is sharp, or has little loss, is the plasmon at 16.75 eV.", "For light polarised across c, the ε₂ of the transitions between bands is already over 1 at 0.3 eV, the lowest energy that is looked at, so no onset is given. A clear window, in which it stays under 1 just above the plasmon, is looked for only where the plasmon lies under 5 eV.", "At 633 nm, depending on the polarisation, it reflects 55% across c and 48% along c, a contrast of 7 points.", "The absorption of a small sphere of it in water has no strong, clear peak between 0.5 and 5 eV, but rises to 73 μm² per μm³ by 5 eV. The sphere's plasmon needs ε₁ near −3.5 and a small ε₂.", "From 2.36 eV to 3.53 eV, ε₁ is negative for one polarisation and positive for another, and that is the widest of several such stretches. But to count as hyperbolic it has to be larger in size than ε₂ in both, and no such range is 0.05 eV wide. Within that stretch it comes nearest at 3.00 eV, where ε is −4.4 + 17i across c and 5.2 + 16i along c.", "The remaining notes are on the crystal's structure and ground state.", "The magnetic order is undecided, since the lowest states are too close to rank with confidence. DFT often gives a metal weak moments that the real one lacks, so this one's may not be real."]}, "run_times": {"this_property": ["r²SCAN single point with independent-particle optics (9 atoms, 726 k-points, 136 bands, k·p interpolation between the k-points, spin-polarised): 64 s on 16 vCPUs (AMD EPYC)."]}}